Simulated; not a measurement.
{"formula": "BaSrAu2Sb2", "space_group": "P-3m1", "property": "Bader charges", "method": {"name": "r²SCAN+rVV10, with Bader's analysis of the density", "program": "our DFT code", "known_error": "In our tests on over 100 crystals, our DFT code's and VASP's mean charges of an element differed by 0.01 e in the median, and by about 0.3 e at most, in perchlorates, where our DFT code's match a calculation with all the electrons."}, "notes": ["A Bader charge is not an oxidation state: in a salt it's usually smaller, and in an alloy it also counts how the atoms share the space.", "Our own script averages the atoms' charges, and gives any maximum of the density on a bond between two like atoms of a non-metal or metalloid to those atoms.", "Electrons between the atoms, as in an electride, count as an atom's unless the density has a maximum there.", "The values leave out spin–orbit coupling."], "values": {"mean_charges_e": {"Ba": 1.35, "Sr": 1.46, "Au": -0.85, "Sb": -0.55}, "mean_basin_volumes_Å3": {"Ba": 27.5, "Sr": 19.4, "Au": 30.0, "Sb": 33.8}}, "structure": {"cell": {"a": 4.737, "c": 8.975}, "sites": [["Ba", "1a", 0, 0, 0], ["Sr", "1b", 0, 0, 0.5], ["Au", "2d", "1/3", "2/3", 0.269], ["Sb", "2d", "1/3", "2/3", 0.7423]], "relaxed_in": "r²SCAN+rVV10", "starting_structure": "a calculated one from the Open Quantum Materials Database"}, "ground_state": {"method": "r²SCAN+rVV10", "program": "our DFT code", "energy_above_hull_meV_per_atom": 0, "magnetic_order": "none"}, "run_times": {"this_property": ["Our DFT code, r²SCAN+rVV10 single point with Bader charges (6 atoms, 576 k-points): 21 s on 4 vCPUs (AMD EPYC)."]}}